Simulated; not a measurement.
{"formula": "RuP3", "space_group": "P-1", "property": "point defect", "of": {"defect": "O on P's site", "site": ["P", "2i", 0.1825, 0.0519, 0.9409]}, "method": {"name": "DD-RSH-CAM supercell at one k-point, with the atoms held where r²SCAN left them after a search in PBEsol, and corrected for its size", "program": "VASP 6.6.1, with our DFT code for the band gap and the permittivities, and pydefect 0.10.1 for the correction", "known_error": "Seventeen donors' levels were 0.19 eV from measured ones on average, but the six deeper than 0.1 eV were 0.4 off and the worst 1.7."}, "notes": ["VASP then ran DD-RSH-CAM on three of the defect's structures and on the perfect cell, with the atoms held. Those are the states that were stable in r²SCAN or might become so, and the hybrid hasn't tested any other charge. The valence-band top is the perfect cell's highest level, moved by r²SCAN's step from its k-point to the true top, and the gap of 1.8 eV is DD-RSH-CAM's by our DFT code. DD-RSH-CAM's share of exact exchange falls from 100% at short range to 6% at long range, which is the inverse of the crystal's electronic permittivity, and is half way between at 0.3 Å. Where a band edge is made of d levels whose shell isn't full, DD-RSH-CAM's gap can be far too wide: by 1 to 3 eV in the monoxides from MnO to NiO (Liu et al., 2020, J. Phys.: Condens. Matter 32, 015502). In our tests it is 0.7 eV too wide in TiO₂, whose shell is empty, and in LiCoO₂, whose cobalt has no moment, it is 6.5 eV where HSE06 gives 4.2.", "Only the nearest neighbours are listed, so longer bonds may be left out.", "The remaining notes are on the crystal's structure and ground state.", "The gap in r²SCAN is typically 20 to 30% too narrow, by our tests."], "caution": "Some of these results are doubtful; see the notes after them.", "structure": {"cell": {"a": 5.895, "b": 5.953, "c": 8.118, "alpha": 68.66, "beta": 70.26, "gamma": 72.78}, "sites": [["Ru", "2i", 0.2232, 0.3664, 0.0437], ["Ru", "2i", 0.2726, 0.0699, 0.6278], ["P", "2i", 0.1604, 0.7815, 0.3424], ["P", "2i", 0.1774, 0.6619, 0.7658], ["P", "2i", 0.1825, 0.0519, 0.9409], ["P", "2i", 0.3068, 0.4713, 0.5521], ["P", "2i", 0.3297, 0.0814, 0.3195], ["P", "2i", 0.3476, 0.6832, 0.0855]], "relaxed_in": "r²SCAN", "starting_structure": "a calculated one from the Materials Project"}, "values": {"host_band_gap_eV": 1.79, "further_charges_may_be_stable": true}, "ground_state": {"method": "r²SCAN", "program": "our DFT code", "energy_above_hull_meV_per_atom": 0, "magnetic_order": "none"}, "notes_on_the_results": {"notes": ["Charges from +1 to −1 were calculated, in a supercell of 64 atoms whose images lie 9.5 Å apart. There, at one mean-value k-point, away from Γ, VASP relaxed 13 defect structures with PBEsol, and then, with r²SCAN, the best at each charge that the defect held. A relaxation stops, often at its first step in the second functional, once it is predicted to gain under 4 meV more in the first or 8 meV in the second, and that gain is counted. One that runs out of steps may have up to 50 meV left. The size correction (after Kumagai and Oba) uses a static permittivity of 20 to 21 by axis. Of three sites it is on the one that is lowest at a charge of +1, by 0.22 and 1.05 eV in PBEsol. Its other charges were started only there, and on another site its levels may differ. Of the six sites that P has, only three were calculated.", "A charge of −1 isn't counted, since its last carriers may belong to the host, and stay near the defect only in so small a cell. But it may be a real state of the defect.", "As the Fermi level rises through the gap, the defect's charge seems to go from +1 to 0, then −1. (+1/0) lies 1.11 eV above the valence-band top and 0.69 eV below the conduction-band bottom. (0/−1) isn't settled, and came out 1.45 eV above the valence-band top and 0.34 eV below the conduction-band bottom.", "Counting from the valence-band top, the study from r²SCAN's energies, in HSE06's gap of 1.9 eV, has (+1/0) at 1.28 eV. That puts (+1/0) 0.64 eV below HSE06's conduction-band bottom.", "At a charge of +1, it has 2 P at 1.76 to 1.80 Å and 1 Ru at 2.46 Å, where P had 2 P at 2.18 to 2.21 Å and 2 Ru at 2.40 Å (of which 1 Ru is now 2.93 Å away), and lies 0.5 Å off the site. At a charge of 0, with one unpaired electron and 52% of the atoms' spin on one Ru, it has 2 P at 1.74 Å, where P had 2 P at 2.18 to 2.21 Å and 2 Ru at 2.40 Å (of which 2 Ru are now 2.70 to 2.88 Å away), and lies 0.6 Å off the site. At a charge of −1, it has 2 P at 1.70 to 1.73 Å, where P had 2 P at 2.18 to 2.21 Å and 2 Ru at 2.40 Å (of which 2 Ru are now 2.84 to 2.87 Å away), and lies 0.6 Å off the site.", "At a charge of −1 the extra electrons spread widely from each of the search's usual starting structures that settled in PBEsol, whose conduction band lies too low. So four distorted starting structures were relaxed again at a k-point where that band lies 0.12 eV higher. The lowest structure that kept those electrons localised gave no such state back at the usual k-point, with its atoms held. A DX centre isn't ruled out."]}, "run_times": {"this_property": ["Our DFT code, r²SCAN DFPT permittivity and Born charges with their ground state (16 atoms, 112 k-points, further k-points of its own for the field's response): 85 s on 16 vCPUs (AMD EPYC).", "Our DFT code, RPA@r²SCAN dielectric matrix at one q-point with its ground state (16 atoms, 4 k-points, 1,021 empty bands, 150 eV screening cutoff): 30 s on 16 vCPUs (AMD EPYC).", "Our DFT code, DD-RSH-CAM single point (16 atoms, 75 k-points): 3.6 min on 16 vCPUs (AMD EPYC).", "Our DFT code, DD-RSH-CAM's screened stand-in single point with band energies (16 atoms, 75 k-points, bands at 5 k-points): 5.9 min on 16 vCPUs (AMD EPYC).", "Our DFT code, r²SCAN single point (16 atoms, 48 k-points): 12 s on 4 vCPUs (AMD EPYC).", "Our DFT code, HSE06 single point with band energies (16 atoms, 75 k-points, bands at 5 k-points): 6.0 min on 16 vCPUs (AMD EPYC).", "Our DFT code, r²SCAN single point with band energies (16 atoms, 75 k-points, bands at 4 k-points): 7 s on 16 vCPUs (AMD EPYC).", "Our DFT code, r²SCAN DFPT Γ-point phonons, permittivity and Born charges with their ground state (16 atoms, 112 k-points, further k-points of its own for the field's response): 2.4 min on 16 vCPUs (AMD EPYC).", "pydefect, finite-size charge corrections, 15 runs: 2 to 3 s each on 4 vCPUs (AMD EPYC), summing to 39 s.", "Its runs, timed or not, include those on the perfect crystal, and the semilocal search for the defect's structures."]}}